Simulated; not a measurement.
{"material": "amorphous SiO₂/largely crystalline HfO₂ with an oxide layer of 50% Po and 50% Ti", "family": "dipole layers between amorphous silica and largely crystalline hafnia", "design": {"dopant": "Po", "codopant": "Ti", "share": 50}, "added_cations_1e14_per_cm2": {"Po": 3.63, "Ti": 3.63}, "method": "Learned potentials made this structure. NEP89 quenched the two films, and PET-MAD relaxed them, and then, with every mass set to 25 u, melted the middle of the stack at 5000 K, held it at 3200 K for 4.5 ps, cooled it to 1400 K in 9 ps and then to 100 K, and relaxed it. r²SCAN at 500 eV (PAW, Γ point, dipole correction) then relaxed it for up to 12 steps, towards 0.12 eV/Å. Atoms tagged 0 stayed where the potentials put them, and those tagged 2 moved as one body. The undoped stacks' and crystalline oxides' values were calculated beforehand in the DFT code, with the same PAW files. A threshold shift is the vacuum step of a blank, which is the same stack with a layer of HfO₂, less this stack's.", "check_against_measurements": "This method missed its check: for six elements, differences between mean shifts were 0.32 V off, where 0.25 was allowed and predicting no change gives 0.44. That supports a large change's direction, and not its size. The other quantities are unchecked. No measured shift was compared for Po. Measured with Ti alone, in other stacks: about +0.25 V for 1 nm of its oxide (Maeng et al., Applied Physics Letters 96, 082905, 2010).", "limits": "There is no silicon channel, gate metal or fixed charge, and the layer was put at the interface by hand. The potentials have no explicit long-range electrostatics. PET-MAD's energies favour large dipoles more than r²SCAN's do, so it probably exaggerates differences between layers. The slab's free faces can set its gap. The melt's height is fixed by an assumed volume for each oxide, which the added thickness mostly repeats.", "note": "This is one small glass. Its step scatters from glass to glass by 0.6 to 1.2 V, depending on the layer, so only the mean of many is a prediction. A state's shares are as the DFT code divides it among the atoms, and another division would give other shares.", "zero_of_the_shifts": "The blank only adds HfO₂ to HfO₂, which should shift nothing, yet its vacuum step lies 0.26 ± 0.05 V from that of the stack with no layer, for an unknown cause. So the zero of these shifts is unsure by about that much, and those from the blank were mostly more negative than the measured ones.", "threshold_shift_of_all_cells_V": {"mean": -0.823, "standard_error": 0.069, "cells": 125, "mean_from_the_stack_with_no_layer": -0.55}, "r2SCAN": {"vacuum_step_hafnia_less_silica_eV": 0.537, "slab_gap_eV": 1.278, "highest_filled_state_shares": {"Si": 0.0, "O": 0.95, "Hf": 0.04, "Po": 0.0, "Ti": 0.0}, "lowest_empty_state_shares": {"Si": 0.03, "O": 0.45, "Hf": 0.0, "Po": 0.5, "Ti": 0.02}, "threshold_shift_V": -2.939, "largest_force_left_eV_per_angstrom": 0.072, "dopants": {"Po": {"effective_coordination_number": 3.12, "oxygen_bond_angstrom": 2.038, "share_of_its_oxygens_on_Si": 0.23, "share_of_its_oxygens_on_Hf": 0.54}, "Ti": {"effective_coordination_number": 4.24, "oxygen_bond_angstrom": 1.862, "share_of_its_oxygens_on_Si": 0.35, "share_of_its_oxygens_on_Hf": 0.47}}, "Si_O_Si_bridges": 42, "oxygens_on_one_Si": 12, "O_O_bonds": 0}, "structure_from_the_learned_potentials": {"cell_angstrom": [10.5, 10.5, 29.0], "elements": "Si O O O O O Si Si Si O O Si O O O O Si O Si O O Si Si O O O Si O O Si O O Si Si O Si O Si O O Si Si Si O O O O O Si O O O O O O O O O Si O O O Si O Si O Si O O O Si O Hf Hf Hf O O O O O O O O O O O O Hf Hf Hf O O Hf Hf Hf O Hf Hf O Hf Hf O O O O O Hf O O O Hf Hf O Hf O O O Hf O Hf O O O O O O O O Hf O O O O O O Hf Hf Hf O Hf O O O O O O Po O O O O O Ti O Po Ti O O O Po O Po Ti O O Ti O O", "tags": "111000101110100101011000000101000111100011001001010100101011011010010101222211222112211111121122212121211122111121112212211112222212212122211122111111111111111111111111", "positions_angstrom": [[9.237, 6.065, 10.965], [9.145, 5.133, 9.664], [5.071, 0.578, 10.038], [1.648, 9.165, 5.483], [3.771, 7.743, 5.105], [7.476, 1.032, 5.746], [1.331, 2.552, 13.13], [8.667, 5.42, 8.159], [6.721, 7.901, 11.049], [1.278, 1.008, 12.56], [1.049, 5.702, 13.928], [5.131, 8.196, 5.892], [8.887, 10.191, 12.106], [7.151, 5.95, 8.04], [3.136, 3.356, 7.049], [6.788, 8.63, 12.466], [9.757, 3.975, 6.137], [6.386, 8.853, 9.786], [4.71, 3.02, 7.021], [3.354, 2.486, 10.462], [1.831, 4.261, 9.284], [0.182, 9.459, 6.099], [2.316, 7.725, 5.802], [6.136, 0.165, 7.769], [9.752, 8.157, 5.762], [8.655, 4.036, 7.326], [6.038, 0.501, 6.209], [0.901, 8.917, 12.997], [9.465, 2.635, 5.332], [2.551, 3.854, 10.69], [4.958, 1.707, 6.083], [1.26, 6.576, 5.382], [10.224, 6.617, 5.947], [1.534, 10.323, 13.661], [6.008, 7.58, 20.125], [4.884, 2.183, 10.057], [2.92, 7.348, 12.164], [5.891, 5.716, 7.051], [1.317, 1.88, 8.35], [0.708, 3.971, 6.854], [6.382, 10.419, 9.345], [3.963, 6.595, 11.1], [0.189, 0.71, 8.509], [9.818, 6.382, 7.518], [9.026, 2.325, 11.635], [0.458, 9.828, 7.675], [9.933, 0.17, 5.383], [5.88, 2.792, 11.176], [9.016, 1.282, 6.1], [1.559, 3.604, 11.924], [6.062, 6.858, 5.877], [10.324, 0.414, 10.063], [9.345, 1.273, 7.72], [4.539, 5.926, 7.942], [3.444, 7.488, 9.791], [2.402, 7.455, 7.412], [8.16, 7.242, 10.755], [9.585, 5.311, 5.209], [8.962, 0.882, 10.969], [3.584, 5.062, 10.996], [4.741, 8.423, 7.463], [3.079, 10.21, 13.948], [7.54, 9.954, 13.018], [5.104, 2.772, 8.565], [6.026, 2.215, 12.71], [5.697, 9.625, 5.386], [1.774, 3.389, 7.919], [0.252, 6.761, 11.03], [5.662, 4.224, 6.451], [5.537, 6.788, 11.217], [3.788, 7.325, 8.219], [7.728, 0.624, 9.908], [4.355, 4.544, 23.455], [7.855, 9.797, 23.473], [6.105, 1.88, 22.358], [7.855, 0.765, 22.081], [7.501, 0.226, 17.621], [6.448, 8.203, 16.902], [6.106, 8.503, 23.842], [4.356, 3.292, 21.87], [7.859, 8.546, 21.888], [0.901, 7.765, 18.277], [4.017, 7.671, 15.12], [6.103, 5.692, 23.887], [6.102, 0.446, 23.894], [2.448, 9.686, 20.038], [4.695, 10.243, 18.868], [0.72, 2.094, 15.993], [0.922, 9.17, 16.634], [6.286, 6.353, 18.351], [5.942, 5.434, 16.6], [4.355, 0.764, 22.073], [2.434, 6.351, 18.289], [0.652, 3.198, 19.668], [4.354, 9.799, 23.47], [0.854, 0.766, 22.074], [0.855, 4.546, 23.46], [7.759, 3.436, 19.787], [4.357, 8.544, 21.886], [4.485, 4.547, 15.79], [7.853, 4.544, 23.458], [3.08, 5.006, 17.002], [2.605, 0.449, 23.891], [7.117, 3.094, 13.537], [8.173, 6.591, 18.039], [0.568, 2.875, 17.721], [2.606, 7.134, 22.367], [9.601, 3.252, 23.833], [9.251, 10.081, 19.819], [0.846, 10.441, 18.215], [2.826, 0.592, 18.599], [0.487, 9.096, 19.869], [9.608, 8.505, 23.843], [9.899, 6.154, 18.728], [3.708, 5.33, 14.075], [7.819, 9.735, 14.574], [7.856, 6.02, 22.075], [9.604, 1.883, 22.362], [0.733, 0.05, 15.059], [9.606, 7.136, 22.368], [2.607, 5.693, 23.888], [4.322, 7.323, 18.085], [9.31, 1.473, 15.945], [9.413, 4.566, 19.764], [2.338, 2.007, 19.975], [2.606, 3.253, 23.826], [0.85, 3.292, 21.876], [9.606, 0.448, 23.895], [2.605, 1.882, 22.356], [7.854, 3.293, 21.873], [9.835, 7.421, 20.275], [9.605, 5.693, 23.888], [0.856, 6.017, 22.074], [2.797, 7.1, 20.188], [0.855, 8.543, 21.886], [4.22, 8.526, 19.822], [0.855, 9.799, 23.469], [6.106, 7.135, 22.366], [6.104, 3.251, 23.827], [3.951, 1.221, 15.099], [6.616, 1.684, 20.095], [2.923, 9.293, 17.092], [4.356, 6.018, 22.069], [2.605, 8.505, 23.84], [9.414, 8.658, 16.578], [4.987, 2.672, 16.112], [7.426, 1.991, 16.361], [1.432, 7.599, 15.474], [9.014, 5.21, 12.27], [6.585, 0.692, 12.685], [4.623, 2.192, 13.442], [1.314, 5.101, 19.265], [7.767, 9.278, 16.355], [0.143, 5.628, 16.84], [9.992, 6.308, 15.097], [2.646, 6.733, 14.182], [2.246, 2.549, 14.477], [5.204, 10.301, 15.754], [6.37, 4.784, 19.537], [1.345, 8.419, 11.123], [9.552, 2.137, 20.29], [7.274, 10.231, 19.796], [4.569, 8.706, 16.444], [8.907, 4.534, 14.808], [2.58, 1.37, 16.672], [8.851, 3.627, 13.211], [7.927, 3.16, 17.808], [10.435, 2.801, 13.906]]}, "structure_after_r2SCAN": {"cell_angstrom": [10.5, 10.5, 29.0], "elements": "Si O O O O O Si Si Si O O Si O O O O Si O Si O O Si Si O O O Si O O Si O O Si Si O Si O Si O O Si Si Si O O O O O Si O O O O O O O O O Si O O O Si O Si O Si O O O Si O Hf Hf Hf O O O O O O O O O O O O Hf Hf Hf O O Hf Hf Hf O Hf Hf O Hf Hf O O O O O Hf O O O Hf Hf O Hf O O O Hf O Hf O O O O O O O O Hf O O O O O O Hf Hf Hf O Hf O O O O O O Po O O O O O Ti O Po Ti O O O Po O Po Ti O O Ti O O", "tags": "111000101110100101011000000101000111100011001001010100101011011010010101222211222112211111121122212121211122111121112212211112222212212122211122111111111111111111111111", "positions_angstrom": [[9.225, 6.188, 10.954], [9.129, 5.213, 9.677], [5.026, 0.624, 10.033], [1.648, 9.165, 5.483], [3.771, 7.743, 5.105], [7.476, 1.032, 5.746], [1.258, 2.689, 13.124], [8.667, 5.42, 8.159], [6.659, 7.976, 11.112], [1.205, 1.152, 12.54], [1.036, 5.755, 13.994], [5.131, 8.196, 5.892], [8.827, 10.271, 12.112], [7.151, 5.95, 8.04], [3.136, 3.356, 7.049], [6.738, 8.736, 12.512], [9.757, 3.975, 6.137], [6.326, 8.905, 9.825], [4.71, 3.02, 7.021], [3.311, 2.541, 10.453], [1.817, 4.295, 9.257], [0.182, 9.459, 6.099], [2.316, 7.725, 5.802], [6.136, 0.165, 7.769], [9.752, 8.157, 5.762], [8.655, 4.036, 7.326], [6.038, 0.501, 6.209], [0.817, 9.082, 12.949], [9.465, 2.635, 5.332], [2.516, 3.918, 10.685], [4.958, 1.707, 6.083], [1.26, 6.576, 5.382], [10.224, 6.617, 5.947], [1.47, 10.476, 13.651], [5.876, 7.838, 20.081], [4.843, 2.23, 10.064], [2.833, 7.435, 12.165], [5.891, 5.716, 7.051], [1.317, 1.88, 8.35], [0.708, 3.971, 6.854], [6.353, 10.463, 9.364], [3.904, 6.663, 11.143], [0.189, 0.71, 8.509], [9.818, 6.382, 7.518], [9.008, 2.406, 11.587], [0.458, 9.828, 7.675], [9.933, 0.17, 5.383], [5.836, 2.89, 11.143], [9.016, 1.282, 6.1], [1.49, 3.713, 11.891], [6.062, 6.858, 5.877], [10.296, 0.417, 10.056], [9.345, 1.273, 7.72], [4.539, 5.926, 7.942], [3.446, 7.518, 9.783], [2.402, 7.455, 7.412], [8.071, 7.291, 10.788], [9.585, 5.311, 5.209], [8.932, 0.95, 10.968], [3.541, 5.131, 10.986], [4.741, 8.423, 7.463], [3.019, 10.365, 13.909], [7.47, 10.093, 13.025], [5.104, 2.772, 8.565], [5.976, 2.335, 12.688], [5.697, 9.625, 5.386], [1.774, 3.389, 7.919], [0.178, 7.014, 10.902], [5.662, 4.224, 6.451], [5.468, 6.877, 11.307], [3.788, 7.325, 8.219], [7.701, 0.674, 9.896], [4.172, 4.764, 23.434], [7.672, 10.017, 23.453], [5.922, 2.1, 22.338], [7.672, 0.985, 22.06], [7.406, 0.354, 17.643], [6.31, 8.383, 16.897], [5.924, 8.722, 23.822], [4.173, 3.511, 21.85], [7.676, 8.766, 21.867], [0.744, 7.939, 18.234], [3.9, 7.844, 15.125], [5.92, 5.912, 23.867], [5.919, 0.666, 23.874], [2.292, 9.892, 20.015], [4.543, 10.427, 18.846], [0.632, 2.267, 16.011], [0.772, 9.337, 16.618], [6.162, 6.557, 18.351], [5.822, 5.635, 16.59], [4.172, 0.984, 22.052], [2.274, 6.529, 18.235], [0.488, 3.391, 19.678], [4.172, 10.019, 23.449], [0.672, 0.985, 22.053], [0.672, 4.766, 23.44], [7.599, 3.626, 19.77], [4.174, 8.764, 21.866], [4.427, 4.72, 15.738], [7.671, 4.764, 23.438], [2.932, 5.292, 16.799], [2.422, 0.668, 23.87], [7.065, 3.217, 13.498], [8.045, 6.767, 17.972], [0.465, 3.061, 17.714], [2.424, 7.354, 22.347], [9.419, 3.472, 23.813], [9.138, 10.276, 19.848], [0.701, 10.637, 18.157], [2.683, 0.798, 18.612], [0.348, 9.269, 19.857], [9.425, 8.725, 23.823], [9.741, 6.336, 18.727], [3.754, 5.504, 13.974], [7.697, 9.984, 14.595], [7.673, 6.24, 22.054], [9.421, 2.103, 22.342], [0.665, 0.208, 15.034], [9.424, 7.356, 22.348], [2.424, 5.913, 23.868], [4.179, 7.51, 18.06], [9.228, 1.644, 15.98], [9.27, 4.76, 19.762], [2.18, 2.206, 19.964], [2.423, 3.473, 23.805], [0.668, 3.512, 21.856], [9.423, 0.668, 23.874], [2.422, 2.102, 22.336], [7.672, 3.513, 21.853], [9.666, 7.622, 20.238], [9.422, 5.913, 23.868], [0.674, 6.237, 22.054], [2.6, 7.317, 20.136], [0.672, 8.763, 21.866], [4.053, 8.719, 19.803], [0.672, 10.019, 23.449], [5.923, 7.355, 22.346], [5.921, 3.47, 23.807], [3.87, 1.39, 15.104], [6.451, 1.881, 20.081], [2.773, 9.468, 17.064], [4.174, 6.238, 22.049], [2.422, 8.725, 23.82], [9.28, 8.78, 16.495], [4.954, 2.839, 16.056], [7.34, 2.113, 16.373], [1.288, 7.779, 15.416], [9.107, 5.353, 12.283], [6.526, 0.813, 12.607], [4.57, 2.309, 13.408], [1.194, 5.264, 19.209], [7.633, 9.442, 16.368], [0.047, 5.77, 16.839], [9.963, 6.434, 15.094], [2.596, 6.823, 14.232], [2.189, 2.713, 14.453], [5.104, 10.473, 15.777], [6.218, 4.997, 19.526], [1.352, 8.568, 11.137], [9.365, 2.332, 20.255], [7.181, 10.438, 19.865], [4.422, 8.889, 16.467], [8.808, 4.667, 14.791], [2.509, 1.559, 16.663], [8.806, 3.777, 13.224], [7.764, 3.338, 17.781], [10.364, 2.928, 13.908]]}, "run_times": ["melt and quench of 2 cells with the learned potential PET-MAD, 64 runs (168 atoms): 2,137 to 4,847 s each on 4 vCPUs (AMD EPYC, Intel Xeon).", "r²SCAN relaxation, 127 runs (168 atoms): 443 to 2,405 s each on 16 vCPUs (AMD EPYC, Intel Xeon).", "HSE06 single point, 4 runs (168 atoms): 873 to 1,854 s each on 16 vCPUs (AMD EPYC, Intel Xeon)."]}